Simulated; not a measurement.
{"formula": "KMnPO4", "space_group": "P-1", "property": "effective masses", "method": {"name": "r²SCAN+U without spin–orbit coupling or phonons, as the bare bands' conductivity masses, averaged over each edge's carriers at 300 K", "program": "The DFT code and BoltzTraP2 26.3.1"}, "notes": ["A carrier's mass is the harmonic mean over directions.", "The distance to the next band is the least at one k-point, among the states within 0.1 eV of the edge.", "The moments are held in their order, which a real crystal may have lost at 300 K. Another order, even of nearly the same energy, can halve or double a heavy mass.", "Values are capped at 50 mₑ. A heavier mass is only rough, and the interpolation's noise can make it far too light.", "These masses can depend strongly on the U, and with the same U two codes differed by a quarter in one of our tests. Real carriers in such a crystal may hop as small polarons, which are left out.", "The remaining notes are on the crystal's structure and ground state.", "In our tests on oxides of divalent Mn or Ni, the gap in r²SCAN with a U was mostly too narrow, by up to 1.8 eV.", "r²SCAN+U can choose the wrong magnetic order, or give one to a crystal that really has none."], "caution": "Some of these results are doubtful; see the notes after them.", "values": {"electron_mass_mₑ": 0.54, "electron_masses_by_direction_mₑ": {"at 25° from a": 0.52, "at 14° from [1−1−1]": 0.54, "at 19° from [1−11]": 0.56}, "electron_density_of_states_mass_mₑ": 0.53, "effective_density_of_conduction_states_at_300_K_per_cm3": 9.7e+18, "distance_to_the_next_conduction_band_of_its_spin_eV": 1.26, "hole_mass_mₑ": 20, "hole_masses_by_direction_mₑ": {"at 2° from the normal to the bc plane": 7.6, "at 2° from c": "over 50", "along b": "over 50"}, "hole_density_of_states_mass_mₑ": 11, "effective_density_of_valence_states_at_300_K_per_cm3": 9.2e+20, "distance_to_the_next_valence_band_of_its_spin_eV": 0.01}, "structure": {"cell": {"a": 5.49, "b": 8.647, "c": 8.846, "alpha": 87.6, "beta": 89.26, "gamma": 87.82}, "sites": [["K", "2i", 0.2175, 0.0079, 0.1702], ["K", "2i", 0.2387, 0.502, 0.3196], ["Mn", "2i", 0.2759, 0.6756, 0.8951], ["Mn", "2i", 0.312, 0.1552, 0.5816], ["P", "2i", 0.2174, 0.7974, 0.5546], ["P", "2i", 0.23, 0.2996, 0.9069], ["O", "2i", -0.0025, 0.7201, 0.4883], ["O", "2i", 0.0392, 0.7413, 0.0627], ["O", "2i", 0.1737, 0.8282, 0.7234], ["O", "2i", 0.2405, 0.4582, 0.8222], ["O", "2i", 0.2641, 0.9531, 0.4667], ["O", "2i", 0.3523, 0.1727, 0.8112], ["O", "2i", 0.3619, 0.3019, 0.0606], ["O", "2i", 0.4491, 0.6941, 0.5328]], "relaxed_in": "r²SCAN+U (U = 1.7 eV on Mn)", "starting_structure": "a calculated one from the Materials Project"}, "ground_state": {"method": "r²SCAN+U", "program": "dft", "energy_above_hull_meV_per_atom": 0, "magnetic_order": "antiferromagnetic"}, "notes_on_the_results": {"notes": ["Holes: 7.57 mₑ at 2° from the normal to the bc plane, 100 at 2° from c and 150 along b, with a harmonic mean of 20.2. Their density-of-states mass, with all bands and valleys, is 11.1 mₑ. At the edge's own wavevector, the next band of its spin lies 0.11 eV lower. Among the states within 0.1 eV of the edge, that vertical distance falls to about 0.01 eV.", "The magnetic cell is twice as large as the crystal's primitive cell. That folds the bands, so the next band can be the same one, brought from another wavevector.", "The remaining notes are on the crystal's structure and ground state.", "In rougher runs, whose k-points may differ, another magnetic order has nearly the lowest one's energy, and a gap in r²SCAN+U that is about 0.4 eV narrower."], "on_the_method": {"known_error": "We have no test on magnets or on bands as narrow as its holes', whose masses depend strongly on the functional and the U, and whose real carriers often hop as small polarons."}}, "run_times": {"this_property": ["r²SCAN+U single point with band energies, 7 runs (56 atoms, 60 k-points, spin-polarised): from 3.3 min (bands at 36 k-points) to 8.1 min (bands at 160 k-points) on 16 vCPUs, summing to 36 min.", "BoltzTraP2, band interpolation and Boltzmann transport (56 atoms, 14 bands, 431 irreducible k-points): 4 s on 4 vCPUs (AMD EPYC).", "Together these used 9.5 vCPU-hours."]}}